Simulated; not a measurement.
{"formula": "PtB2S4O16", "space_group": "P-1", "property": "electric field gradients and quadrupole couplings", "method": {"name": "r²SCAN+rVV10", "program": "dft", "known_error": "In our tests on 74 crystals, 83 quadrupole couplings of various elements lay typically 10% from the measured ones, and within 25% four times in five, though small ones can be far off."}, "notes": ["The gradients are for atoms at rest. Vzz is the tensor's principal value of largest size. A coupling is the size of eQVzz/h, for the isotope's tabulated quadrupole moment Q (Stone, IAEA, INDC(NDS)-0833, 2021). A site's number counts its element's sites in the structure's order.", "Spin–orbit coupling is left out, which can move the gradients at and beside Pt. In our tests it moved some heavy elements' by next to nothing, and Bi's in Bi₂Se₃ by over half.", "The remaining notes are on the crystal's structure and ground state.", "In our tests on compounds of Rh, Ir, Pd, Pt or Au with oxygen or a halogen, the gap in r²SCAN+rVV10 was typically 30 to 50% narrower than HSE06's, which may itself be too wide.", "With spin–orbit coupling a gap in r²SCAN+rVV10 is usually too narrow, so it needn't be nearer the real one than the gap without."], "caution": "Some of these results are doubtful; see the notes after them.", "structure": {"cell": {"a": 5.354, "b": 7.218, "c": 7.866, "alpha": 73.12, "beta": 82.62, "gamma": 98.62}, "sites": [["Pt", "1a", 0, 0, 0], ["B", "2i", 0.0966, 0.2844, 0.4789], ["S", "2i", 0.0713, 0.4258, 0.7651], ["S", "2i", 0.2674, 1.031, 0.3193], ["O", "2i", 0.064, 0.0878, 0.2146], ["O", "2i", 0.1113, 0.4421, 0.3099], ["O", "2i", 0.1184, 0.749, 0.1127], ["O", "2i", 0.1704, 0.8197, 0.4523], ["O", "2i", 0.2068, 0.3709, 0.6076], ["O", "2i", 0.2757, 0.1589, 0.4433], ["O", "2i", 0.2608, 0.515, 0.8416], ["O", "2i", 0.5144, 1.0416, 0.2263]], "relaxed_in": "r²SCAN+rVV10", "starting_structure": "a guess, made by putting other elements into another crystal's structure, and relaxing or resizing it with learned potentials"}, "values": {"sites": {"Pt": {"Vzz_1e21_V_per_m2": null}, "B": {"Vzz_1e21_V_per_m2": 0.174, "asymmetry": 0.58, "Vzz_axis": "at 43° to its shortest bond (to O)", "isotope": "11B", "quadrupole_coupling_size_MHz": 0.171, "highest_NQR_line_MHz": 0.09}, "S1": {"Vzz_1e21_V_per_m2": -6.65, "asymmetry": 0.85, "isotope": "33S", "quadrupole_coupling_size_MHz": 11.2, "highest_NQR_line_MHz": 6.21}, "S2": {"Vzz_1e21_V_per_m2": -6.49, "asymmetry": 0.34, "isotope": "33S", "quadrupole_coupling_size_MHz": 10.9, "highest_NQR_line_MHz": 5.55}, "O1": {"Vzz_1e21_V_per_m2": 14.4, "asymmetry": 0.52, "isotope": "17O", "quadrupole_coupling_size_MHz": 8.89, "highest_NQR_line_MHz": 2.54}, "O2": {"Vzz_1e21_V_per_m2": 16.5, "asymmetry": 0.38, "isotope": "17O", "quadrupole_coupling_size_MHz": 10.2, "highest_NQR_line_MHz": 2.99}, "O3": {"Vzz_1e21_V_per_m2": 14.2, "asymmetry": 0.66, "isotope": "17O", "quadrupole_coupling_size_MHz": 8.81, "highest_NQR_line_MHz": 2.47}, "O4": {"Vzz_1e21_V_per_m2": 16.1, "asymmetry": 0.4, "isotope": "17O", "quadrupole_coupling_size_MHz": 9.99, "highest_NQR_line_MHz": 2.91}, "O5": {"Vzz_1e21_V_per_m2": 15.9, "asymmetry": 0.32, "isotope": "17O", "quadrupole_coupling_size_MHz": 9.85, "highest_NQR_line_MHz": 2.9}, "O6": {"Vzz_1e21_V_per_m2": 16.3, "asymmetry": 0.41, "isotope": "17O", "quadrupole_coupling_size_MHz": 10.1, "highest_NQR_line_MHz": 2.93}, "O7": {"Vzz_1e21_V_per_m2": 11.7, "asymmetry": 0.07, "isotope": "17O", "quadrupole_coupling_size_MHz": 7.22, "highest_NQR_line_MHz": 2.16}, "O8": {"Vzz_1e21_V_per_m2": 11.8, "asymmetry": 0.11, "isotope": "17O", "quadrupole_coupling_size_MHz": 7.28, "highest_NQR_line_MHz": 2.18}}}, "ground_state": {"method": "r²SCAN+rVV10", "program": "dft", "energy_above_hull_meV_per_atom": 6, "magnetic_order": "none"}, "notes_on_the_results": {"notes": ["In 10²¹ V/m², Vzz comes out as −29.5 (asymmetry 0.18) at Pt. That isn't given as a value, since it's what is left of large parts that cancel, on which our codes have disagreed.", "By Löwdin's projections, B's p orbital along the axis of Vzz holds 0.56 electrons, and the two across it 0.58 each on average. These counts move charge from anions to cations, so they compare only between sites with like neighbours, and to about 0.03 electron. In our tests an imbalance of under 0.2 electron followed the gradient poorly.", "Where the asymmetry is near 1, Vzz's sign and axis say little.", "The remaining notes are on the crystal's structure and ground state.", "The crystal's relaxation moved far from the starting structure."]}, "run_times": {"this_property": ["r²SCAN+rVV10 single point with electric field gradients (23 atoms, 140 k-points): 14 s on 16 vCPUs (AMD EPYC).", "r²SCAN+rVV10 single point (23 atoms, 140 k-points): 22 s on 16 vCPUs (AMD EPYC).", "Together these used 9.6 vCPU-minutes."]}}